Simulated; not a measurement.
{"formula": "ScMoO4Cl", "space_group": "P4/nmm", "property": "relaxed structure and formation energy", "method": {"name": "r²SCAN", "program": "dft", "known_error": "On oxides and halides in our tests, it missed measured formation enthalpies by 0.07 eV per atom and volumes by 1% on average. Its competing phases and elements may have used any of our builds. Put on one zero, their energies agreed within 0.13 meV per atom in nine of ten, but about one magnetic run in fifty ended in another state."}, "notes": ["A learned potential took the relaxation's first steps, and DFT finished it. No distortion of lower symmetry was looked for, except any that an order of spins or orbitals brings, so the crystal may be unstable against one.", "The hull is built from a list of measured and predicted phases of these elements, in the same method. Most of those were relaxed by a learned potential and then loosely by DFT, which in a few left the potential's cell as it was.", "In our tests the cohesive energies of 22 transition metals missed by 0.4 eV per atom on average, and a compound carries its elements' errors in proportion.", "The formation energy is relative to hcp Sc (ferromagnetic in r²SCAN, unlike the real metal; the moments lower that metal by about 40 meV per Sc atom), bcc Mo, O₂ molecules and Cl₂ molecules.", "Our list of phases has no other structure of this formula, so none was compared.", "In a wide-gap oxide of Ti, V, Nb, Ta, Mo or W, the gap in r²SCAN is typically 0 to 15% below the measured edge of absorption, by our tests."], "structure": {"origin_choice": 2, "cell": {"a": 6.987, "c": 5.116}, "sites": [["Sc", "2c", 0.25, 0.25, 0.2382], ["Mo", "2a", 0.75, 0.25, 0], ["O", "8i", 0.25, 0.5445, 0.2], ["Cl", "2c", 0.25, 0.25, 0.7188]], "relaxed_in": "r²SCAN", "before_relaxation": {"source": "a calculated one from the Open Quantum Materials Database", "space_group": "P4/nmm", "origin_choice": 2, "cell": {"a": 6.907, "c": 5.041}, "sites": [["Sc", "2c", 0.25, 0.25, 0.2589], ["Mo", "2a", 0.75, 0.25, 0], ["O", "8i", 0.25, 0.5449, 0.2132], ["Cl", "2c", 0.25, 0.25, 0.7374]]}}, "values": {"formation_energy_eV_per_atom": -2.628, "energy_above_hull_meV_per_atom": 0, "cohesive_energy_eV_per_atom": 5.82, "band_gap_eV": 3.41, "gap_is_direct": false, "least_direct_gap_eV": 3.51, "density_g_per_cm3": 3.2, "volume_Å3_per_atom": 17.84, "magnetic_order": "none", "dimensions_of_bonding": 3, "is_polar": false, "nearest_neighbours_Å": {"Mo–O": 1.76, "Sc–O": 2.07, "Sc–Cl": 2.46}, "neighbours": {"Sc": "4 O at 2.07 Å and 2 Cl at 2.46 and 2.66 Å [ScO₄Cl₂ octahedron, angles 85 to 95°]", "Mo": "4 O at 1.76 Å [MoO₄ tetrahedron]", "O": "1 Mo at 1.76 Å and 1 Sc at 2.07 Å (Mo–O–Sc 150°)", "Cl": "2 Sc at 2.46 and 2.66 Å (180° apart)"}, "shortest_distances_of_other_pairs_Å": {"Sc–Mo": 3.7}, "lowest_mixture_of_other_formulas": [{"formula": "Sc2Mo3O12", "space_group": "Pbcn", "share_of_atoms": 0.809, "formation_energy_eV_per_atom": -2.667, "structure_is_from": "the Materials Project"}, {"formula": "ScCl3", "space_group": "R-3", "share_of_atoms": 0.191, "formation_energy_eV_per_atom": -2.446, "structure_is_from": "the Materials Project"}], "energy_above_that_mixture_meV_per_atom": -3}, "notes_on_the_results": {"notes": ["Through its 4 O and 2 Cl, Sc shares corners with 2 Sc (Sc–Cl–Sc 180°) and 4 Mo. Through its 4 O, Mo shares corners with 4 Sc.", "The relaxed crystal is itself among the listed phases, one from OQMD.", "No moments survive from a start with parallel spins.", "The band gap is indirect, from Z to Γ. The least direct gap lies at Z."]}, "run_times": {"relaxation_and_ground_state": ["The learned potential PET-MAD, first guess at the structure, which DFT may not use (14 atoms): 14 s on 4 vCPUs (AMD EPYC).", "r²SCAN single point, 2 runs (14 atoms): 13 s (144 k-points) and 21 s (48 k-points, spin-polarised) on 4 vCPUs (Intel Xeon).", "r²SCAN relaxation (14 atoms, 48 k-points, 5 steps): 15 s on 4 vCPUs (Intel Xeon).", "r²SCAN single point with band energies, 2 runs (14 atoms, 48 k-points): 10 s (bands at 12 k-points) and 17 s (bands at 48 k-points) on 4 vCPUs (Intel Xeon).", "Together these used 6.0 vCPU-minutes."]}}